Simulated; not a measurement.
{"formula": "SrPtAs", "space_group": "P-6m2", "property": "optical response and colour of a metal", "method": {"name": "r²SCAN", "program": "dft", "known_error": "In our tests on 21 metals, its reflectance near 633 nm missed the measured one by 4 percentage points in the median, but by 19 to 28 in copper, TiN and AuAl₂, and in an earlier test by 38 in VN."}, "notes": ["The spectrum is that of independent particles, without local fields or spin–orbit coupling. The free electrons' damping isn't calculated, but taken as 0.1 eV. The transitions between bands are smeared by 0.1 eV, and their lifetimes, which would smooth peaks and dips, are left out.", "The lowest plasmon is taken as the first energy at which ε₁ rises through zero with an ε₂ under 2, or under 5 if that zero is sharp. The strongest peak of energy loss can lie far higher."], "values": {"unscreened_plasma_energy_of_free_electrons_eV": 4.88, "least_unscreened_plasma_energy_over_polarisations_eV": 2.09, "polarisation_of_plasmon_and_onset": "across c", "lowest_plasmon_eV": 1.07, "interband_onset_eV": 1.06, "width_of_clear_window_above_plasmon_eV": 0.0, "reflectance_percent": {"450 nm": 32, "550 nm": 51, "633 nm": 57, "650 nm": 58}, "permittivity_at_633_nm": {"ε1": -5.6, "ε2": 6.2}, "dip_in_reflectance": {"wavelength_nm": 450, "reflectance_percent": 32}, "interband_ε2": {"0.5 eV": 0.08, "0.75 eV": 0.26, "1 eV": 0.41, "1.25 eV": 14, "1.5 eV": 28, "2 eV": 5.3, "3 eV": 6.4, "5 eV": 5.6}, "plasmonic_quality_−ε1/ε2_at_633_nm": 0.92, "colour_CIELAB": {"L*": 76, "a*": 1, "b*": 20, "C*": 20}, "sunlight_absorbed_by_an_opaque_piece_percent": 50, "daylight_through_a_10_nm_film_percent": 50, "width_of_hyperbolic_range_eV": 0.62, "absorption_of_a_small_sphere_in_water_um2_per_um3": {"400 to 700 nm": 24, "700 to 1350 nm": 4.2}, "mean_interband_ε2_from_800_to_2500_nm": 8.3}, "structure": {"cell": {"a": 4.269, "c": 4.493}, "sites": [["Sr", "1a", 0, 0, 0], ["Pt", "1d", "1/3", "2/3", 0.5], ["As", "1f", "2/3", "1/3", 0.5]], "relaxed_in": "r²SCAN", "starting_structure": "a calculated one from the Alexandria database"}, "ground_state": {"method": "r²SCAN", "program": "dft", "energy_above_hull_meV_per_atom": 7, "magnetic_order": "none"}, "notes_on_the_results": {"notes": ["A reflectance is a flat surface's at normal incidence, and the colour is that of its mirror reflection in daylight. They and ε are means over polarisations. The film is free-standing, and the sunlight is AM1.5G. The sphere is far smaller than the wavelength, and a value for a range is a mean over photon energy. The dip is the lowest clear local minimum from 390 to 750 nm, and its place is only rough.", "The crystal is so anisotropic that the film is calculated from the whole tensor of ε, and not from its mean. The film's value is the daylight that passes through flat grains which are much wider than the wavelength, averaged over all their orientations, for unpolarised light that falls face on. A single crystal 10 nm thick would pass 38 to 62%, depending on its orientation. A film whose grains are far smaller than its thickness would pass 50%, by Bruggeman's effective medium. We haven't tested either model of the grains against a measured film, and grains of a size between them can give a value outside both.", "The free electrons' plasma energy is 4.88 eV (5.8 across c and 2.1 along c). The plasmon is given for light polarised across c, where the crystal conducts best. With the transitions between bands, the lowest plasmon lies at 1.07 eV, where that polarisation's ε₁ rises through zero and ε₂, with the free electrons' part, is 3.8. With such a loss a zero counts only if its width is under a fifth of its energy, and this one's width is 0.06 eV, which depends on the assumed damping. By axis, the lowest plasmons are: 1.07 eV across c and 0.75 eV along c.", "Up to 8 eV, the mean ε₂ of the transitions between bands has local peaks of 31 at 1.4 eV and 7.8 at 4.4 eV. For light polarised across c, the ε₂ of the transitions between bands first reaches 1 at 1.06 eV. It is over 1 at the plasmon, so no clear window, in which it would stay under 1, opens there.", "At 633 nm, by axis, ε is −13 + 8.9i across c and 8.1 + 0.72i along c. Depending on the polarisation, it reflects 75% across c and 23% along c, a contrast of 51 points by the unrounded values.", "Between 0.5 and 5 eV, a small sphere of it in water absorbs with its most prominent peak at 3.28 eV, where its cross-section for each volume is 52 μm² per μm³ and ε is −1.5 + 3.8i for the polarisation that absorbs most. The sphere's plasmon needs ε₁ near −3.5 and a small ε₂.", "From 1.70 eV to 2.32 eV the crystal is hyperbolic: ε₁ is negative for one polarisation and positive for another, and in both larger in size than ε₂. The loss matters least at 2.00 eV, where ε is −11 + 8.0i across c and 8.2 + 0.78i along c. Its lower end is set by the negative ε₁, and just beyond it ε is −19 + 19i across c. Its upper end is set by the negative ε₁, and just beyond it ε is −4.9 + 5.0i across c. The next widest such range is from 0.81 to 1.04 eV.", "The remaining notes are on the crystal's structure and ground state.", "The crystal lies 7 meV per atom above another structure of this formula, one from Alexandria in space group I4_1md."]}, "run_times": {"this_property": ["r²SCAN single point with independent-particle optics (3 atoms, 10×10×10 k-mesh, 53 bands, k·p interpolation between the k-points): 46 s on 4 vCPUs (Intel Xeon)."]}}